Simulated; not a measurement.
{"formula": "La2Mg3Zn2", "space_group": "C2/m", "property": "Bader charges", "method": {"name": "r²SCAN, with Bader's analysis of the density", "program": "our DFT code", "known_error": "In our tests on over 100 crystals, our DFT code's and VASP's mean charges of an element differed by 0.01 e in the median, and by about 0.3 e at most, in perchlorates, where our DFT code's match a calculation with all the electrons."}, "notes": ["Sites are numbered by element in the order of the structure's list, and are given only where an element's atoms differ by 0.05 e or more.", "A Bader charge is not an oxidation state: in a salt it's usually smaller, and in an alloy it also counts how the atoms share the space.", "Our own script averages the atoms' charges, and gives any maximum of the density on a bond between two like atoms of a non-metal or metalloid to those atoms.", "Electrons between the atoms, as in an electride, count as an atom's unless the density has a maximum there."], "values": {"mean_charges_e": {"La": 1.08, "Mg": 0.6, "Zn": -1.98}, "charges_of_unlike_sites_e": {"Mg1": 0.89, "Mg2": 0.45}, "mean_basin_volumes_Å3": {"La": 27.7, "Mg": 17.8, "Zn": 34.5}}, "structure": {"cell": {"a": 10.046, "b": 4.763, "c": 7.454, "beta": 95.23}, "sites": [["La", "4i", 0.3576, 0, 0.6549], ["Mg", "2a", 0, 0, 0], ["Mg", "4i", 0.3295, 0, 0.1379], ["Zn", "4i", 0.0581, 0, 0.6525]], "relaxed_in": "r²SCAN", "starting_structure": "a calculated one from the Alexandria database"}, "ground_state": {"method": "r²SCAN", "program": "our DFT code", "energy_above_hull_meV_per_atom": 53, "magnetic_order": "none"}, "run_times": {"this_property": ["Our DFT code, r²SCAN single point with Bader charges (7 atoms, 576 k-points): 12 s on 16 vCPUs (AMD EPYC)."]}}